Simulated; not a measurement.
{"series": "on α-cristobalite SiO₂(101) with 4.9 single silanols per nm²: first SiCl₃L binds at O–H and loses Cl as HCl; and in this step O₃ enters the grafted atom's bond to L", "what_changes": "the ligand L", "about": "These values are gathered from the members' own records, and the series may have further members that aren't given here. A pair of members is compared in the methods that have both. The methods disagree on it if two put it in opposite orders, each by more than any stated margin, and it's otherwise too close to tell if one is within that margin. Signs are counted likewise. A percentage is null where the mean size is within the margin. Agreement between methods doesn't show that they're right.", "quantities": [{"quantity": "the adsorption energy, in eV", "methods_and_checks": [{"for": ["H"], "about": "Plane-wave PAW DFT on slabs in the DFT code, with no zero-point terms. A learned potential proposed the structures, r²SCAN+rVV10 converged them, and any other method is a single point on those. This sort of step hasn't been checked against measurements. Where 17 of our saddles' energies from the gas were set against experiments, mostly for small molecules on silicon and metals, r²SCAN+rVV10 was off by 0.38 eV on average (70% of their mean size), and too low in 16. On the same structures the error was 0.30 eV (55%) in rev-vdW-DF2, 0.28 eV (51%) in RPBE. RPBE has no dispersion term, so can put a state that dispersion binds, as it does a large adsorbed molecule, far too high. The methods' agreement is therefore also counted without it. A value “on a cluster” is a hybrid's on the slab, corrected to the named method on a cluster that is cut from it, and so isn't independent of that hybrid's."}, {"for": ["Me"], "about": "Plane-wave PAW DFT on slabs in the DFT code, with no zero-point terms. A learned potential proposed the structures, r²SCAN+rVV10 converged them, and any other method is a single point on those. This sort of step hasn't been checked against measurements. Where 17 of our saddles' energies from the gas were set against experiments, mostly for small molecules on silicon and metals, r²SCAN+rVV10 was off by 0.38 eV on average (70% of their mean size), and too low in 16. On the same structures the error was 0.30 eV (55%) in rev-vdW-DF2, 0.28 eV (51%) in RPBE. RPBE has no dispersion term, so can put a state that dispersion binds, as it does a large adsorbed molecule, far too high. The methods' agreement is therefore also counted without it."}], "members": [{"member": "H", "note": "Its own record lists a doubt.", "r²SCAN+rVV10": -0.29, "HSE06-D3(BJ)": -0.2, "rev-vdW-DF2": -0.22, "RPBE": 0.15, "ωB97M-V": -0.26}, {"member": "Me", "note": "Its own record lists a doubt.", "r²SCAN+rVV10": -0.31, "HSE06-D3(BJ)": -0.18, "rev-vdW-DF2": -0.22, "RPBE": 0.21, "ωB97M-V": -0.27}], "agreement": {"margin": 0.03, "all methods but RPBE": {"on_each_member's_sign": {"agree": 2, "disagree": 0}, "on_each_pair's_order": {"agree": 0, "disagree": 0, "too_close_to_tell": 1}}, "all methods": {"on_each_member's_sign": {"agree": 0, "disagree": 2}, "on_each_pair's_order": {"agree": 0, "disagree": 0, "too_close_to_tell": 1}}, "HSE06-D3(BJ) against r²SCAN+rVV10": {"on_each_member's_sign": {"agree": 2, "disagree": 0}, "on_each_pair's_order": {"agree": 0, "disagree": 0, "too_close_to_tell": 1}, "mean_difference": 0.11, "mean_absolute_difference_as_percent_of_the_mean_size": 36.7, "mean_absolute_difference_in_changes_between_members_as_percent_of_their_mean_size": null}, "rev-vdW-DF2 against r²SCAN+rVV10": {"on_each_member's_sign": {"agree": 2, "disagree": 0}, "on_each_pair's_order": {"agree": 0, "disagree": 0, "too_close_to_tell": 1}, "mean_difference": 0.08, "mean_absolute_difference_as_percent_of_the_mean_size": 26.7, "mean_absolute_difference_in_changes_between_members_as_percent_of_their_mean_size": null}, "ωB97M-V against r²SCAN+rVV10": {"on_each_member's_sign": {"agree": 2, "disagree": 0}, "on_each_pair's_order": {"agree": 0, "disagree": 0, "too_close_to_tell": 1}, "mean_difference": 0.035, "mean_absolute_difference_as_percent_of_the_mean_size": 11.7, "mean_absolute_difference_in_changes_between_members_as_percent_of_their_mean_size": null}, "RPBE against r²SCAN+rVV10": {"on_each_member's_sign": {"agree": 0, "disagree": 2}, "on_each_pair's_order": {"agree": 0, "disagree": 0, "too_close_to_tell": 1}, "mean_difference": 0.48, "mean_absolute_difference_as_percent_of_the_mean_size": 160.0, "mean_absolute_difference_in_changes_between_members_as_percent_of_their_mean_size": null}}}, {"quantity": "the reaction energy, in eV", "methods_and_checks": [{"for": ["H"], "about": "Plane-wave PAW DFT on slabs in the DFT code, with no zero-point terms. A learned potential proposed the structures, r²SCAN+rVV10 converged them, and any other method is a single point on those. This sort of step hasn't been checked against measurements. Where 17 of our saddles' energies from the gas were set against experiments, mostly for small molecules on silicon and metals, r²SCAN+rVV10 was off by 0.38 eV on average (70% of their mean size), and too low in 16. On the same structures the error was 0.30 eV (55%) in rev-vdW-DF2, 0.28 eV (51%) in RPBE. RPBE has no dispersion term, so can put a state that dispersion binds, as it does a large adsorbed molecule, far too high. The methods' agreement is therefore also counted without it. A value “on a cluster” is a hybrid's on the slab, corrected to the named method on a cluster that is cut from it, and so isn't independent of that hybrid's."}, {"for": ["Me"], "about": "Plane-wave PAW DFT on slabs in the DFT code, with no zero-point terms. A learned potential proposed the structures, r²SCAN+rVV10 converged them, and any other method is a single point on those. This sort of step hasn't been checked against measurements. Where 17 of our saddles' energies from the gas were set against experiments, mostly for small molecules on silicon and metals, r²SCAN+rVV10 was off by 0.38 eV on average (70% of their mean size), and too low in 16. On the same structures the error was 0.30 eV (55%) in rev-vdW-DF2, 0.28 eV (51%) in RPBE. RPBE has no dispersion term, so can put a state that dispersion binds, as it does a large adsorbed molecule, far too high. The methods' agreement is therefore also counted without it."}], "members": [{"member": "H", "note": "Its own record lists a doubt.", "r²SCAN+rVV10": -3.88, "HSE06-D3(BJ)": -3.81, "rev-vdW-DF2": -3.46, "RPBE": -2.84, "ωB97M-V": -4.09}, {"member": "Me", "note": "Its own record lists a doubt.", "r²SCAN+rVV10": -2.81, "HSE06-D3(BJ)": -2.71, "rev-vdW-DF2": -2.48, "RPBE": -1.78, "ωB97M-V": -3.01}], "agreement": {"margin": 0.03, "all methods but RPBE": {"on_each_member's_sign": {"agree": 2, "disagree": 0}, "on_each_pair's_order": {"agree": 1, "disagree": 0}}, "all methods": {"on_each_member's_sign": {"agree": 2, "disagree": 0}, "on_each_pair's_order": {"agree": 1, "disagree": 0}}, "HSE06-D3(BJ) against r²SCAN+rVV10": {"on_each_member's_sign": {"agree": 2, "disagree": 0}, "on_each_pair's_order": {"agree": 1, "disagree": 0}, "mean_difference": 0.085, "mean_absolute_difference_as_percent_of_the_mean_size": 2.5, "mean_absolute_difference_in_changes_between_members_as_percent_of_their_mean_size": 2.8}, "rev-vdW-DF2 against r²SCAN+rVV10": {"on_each_member's_sign": {"agree": 2, "disagree": 0}, "on_each_pair's_order": {"agree": 1, "disagree": 0}, "mean_difference": 0.375, "mean_absolute_difference_as_percent_of_the_mean_size": 11.2, "mean_absolute_difference_in_changes_between_members_as_percent_of_their_mean_size": 8.4}, "ωB97M-V against r²SCAN+rVV10": {"on_each_member's_sign": {"agree": 2, "disagree": 0}, "on_each_pair's_order": {"agree": 1, "disagree": 0}, "mean_difference": -0.205, "mean_absolute_difference_as_percent_of_the_mean_size": 6.1, "mean_absolute_difference_in_changes_between_members_as_percent_of_their_mean_size": 0.9}, "RPBE against r²SCAN+rVV10": {"on_each_member's_sign": {"agree": 2, "disagree": 0}, "on_each_pair's_order": {"agree": 1, "disagree": 0}, "mean_difference": 1.04, "mean_absolute_difference_as_percent_of_the_mean_size": 30.9, "mean_absolute_difference_in_changes_between_members_as_percent_of_their_mean_size": 0.9}}}]}